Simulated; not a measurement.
{"formula": "Mg5(BO3)3F", "space_group": "Pnma", "property": "point defect", "of": {"defect": "N on O's site", "site": ["O", "8d", 0.0542, 0.5546, 0.7431]}, "method": {"name": "r²SCAN supercell at one k-point, searched from several starting structures in PBEsol, relaxed in VASP, given its energies by single points in our DFT code, corrected for its size, and set against HSE06's band edges", "program": "VASP 6.6.1 for the supercells' structures, with our DFT code for their energies, our DFT code for the band edges and the permittivity, our DFT code for the search for higher spins, and pydefect 0.10.1 for the correction", "known_error": "Twenty-four acceptors' levels were 0.26 eV from measured ones on average, and mostly too deep; formation energies were 0.5 eV off for Schottky and Frenkel pairs, nearly all in halides, and a like calculation of neutral oxygen vacancies was 0.8 eV off. All those tests but the oxygen vacancies' had VASP's energies for the supercells, and not our DFT code's. For those energies the cells weren't relaxed again in our DFT code, which would usually change the energies only slightly. A capture's relaxation and emission peak are more sensitive to that."}, "notes": ["Charges from +1 to −1 were calculated, in a supercell of 144 atoms whose images lie 9.1 Å apart. There, at one mean-value k-point, away from Γ, VASP relaxed eleven defect structures with PBEsol, and then, with r²SCAN, the best at each charge that the defect held. A relaxation stops, often at its first step in the second functional, once it is predicted to gain under 4 meV more in the first or 8 meV in the second, and that gain is counted. One that runs out of steps may have up to 50 meV left. The size correction (after Kumagai and Oba) uses a static permittivity of 6.5 to 7.2 by axis. Of three sites it is on the one that is lowest at a charge of −1, by 0.49 and 0.51 eV in PBEsol. Its other charges were started only there, and on another site its levels may differ. Of the five sites that O has, only three were calculated.", "The remaining notes are on the crystal's structure and ground state.", "The gap in r²SCAN is typically 20 to 30% too narrow, by our tests."], "values": {"host_band_gap_eV": 7.27, "stable_charges": [1, 0, -1], "transition_levels": [{"charges": "+1/0", "above_valence_band_eV": null, "below_conduction_band_eV": null}, {"charges": "0/-1", "above_valence_band_eV": 3.0, "below_conduction_band_eV": 4.27}], "formation_energy_with_fermi_level_at_valence_band_top_eV": {"+1": null, "0": 2.95, "-1": 5.95}, "formation_energy_with_fermi_level_in_mid_gap_eV": 2.31, "growth_for_these_energies": {"favours_the_defect": "most", "chemical_potentials_from_elements_at_0_K_eV": {"N": -1.03, "O": -3.5}, "in_equilibrium_with": ["N₂ gas at 1000 K and 1 bar", "solid Mg₃(BO₃)F₃ from the Materials Project", "solid BN from the Materials Project", "solid MgO from the Materials Project"]}, "unpaired_electrons": {"+1": null, "0": 1, "-1": 0}, "capture_of_a_carrier": {"charge_before": 0, "captures": "electron", "zero_phonon_line_eV": 4.27, "relaxation_energy_eV": null, "mean_phonon_energy_meV": null, "huang_rhys_factor": null, "classical_barrier_to_nonradiative_capture_eV": null, "emission_peak_if_radiative_eV": null, "emission_width_at_300_K_eV": null}}, "structure": {"cell": {"a": 10.046, "b": 14.822, "c": 4.528}, "sites": [["Mg", "4c", 0.0808, 0.25, 0.0027], ["Mg", "8d", 0.1312, 0.0571, 0.4996], ["Mg", "8d", 0.1515, 0.6487, 0.4891], ["B", "4c", 0.2223, 0.25, 0.4538], ["B", "8d", 0.0743, 0.576, 0.0354], ["O", "4c", 0.2537, 0.25, 0.7486], ["O", "8d", 0.0079, 0.1352, 0.8112], ["O", "8d", 0.0542, 0.5546, 0.7431], ["O", "8d", 0.1845, 0.5455, 0.194], ["O", "8d", 0.2007, 0.171, 0.2975], ["F", "4c", 0.4427, 0.25, 0.1849]], "relaxed_in": "r²SCAN", "starting_structure": "a calculated one from the Materials Project"}, "ground_state": {"method": "r²SCAN", "program": "our DFT code", "energy_above_hull_meV_per_atom": 0, "magnetic_order": "none"}, "notes_on_the_results": {"notes": ["Aligned by the mean electrostatic potential, HSE06's valence-band top lies 0.90 eV below r²SCAN's, and its conduction-band bottom 0.21 eV above r²SCAN's, whose gap is 6.15 eV with the supercell's settings. Unless it is said below, a deep level stays put while those edges move, so its depth changes by that edge's shift.", "The formation energies and levels are from single points in our DFT code with r²SCAN, at the same k-point, on the structures that VASP relaxed: the perfect cell's and the defect's at charges of +1, 0 and −1. The elements' energies are our DFT code's too, as the chemical potentials are. The structures, the spins, the orbitals that decide which states count and the relaxation that follows a capture are VASP's. So are r²SCAN's own gap and band edges above, and the energy by which the perfect crystal traps a carrier, which therefore compares only roughly with the energies here.", "At a charge of −1, it has 2 B at 1.42 to 1.70 Å and 3 Mg at 2.12 to 2.20 Å, where O had 1 B at 1.38 Å and 3 Mg at 2.05 to 2.16 Å, and lies 0.4 Å off the site. At a charge of 0, with one unpaired electron and 69% of the atoms' spin on one N, it has 2 B at 1.44 to 1.75 Å and 2 Mg at 2.27 to 2.31 Å, where O had 1 B at 1.38 Å and 3 Mg at 2.05 to 2.16 Å (of which 1 Mg is now 2.42 Å away), and lies 0.4 Å off the site. At a charge of +1, with two unpaired electrons and 69% of the atoms' spin on one N, it has 1 B at 1.48 Å and 3 Mg at 2.30 to 2.36 Å, where O had 1 B at 1.38 Å and 3 Mg at 2.05 to 2.16 Å.", "Where a closed shell's last filled and first empty orbitals lay close in energy and were at least partly localised, our DFT code relaxed it in r²SCAN both without spin and as a triplet. For the charge of +1, where they lay 0.08 eV apart, the triplet was then relaxed in VASP too, and there it lies 0.74 eV lower than the closed shell, and so takes its place. No state with opposed spins and no net moment was sought.", "At a charge of 0 the defect can capture an electron from the conduction-band bottom, which frees 4.27 eV. The energy that the atoms then give to phonons is too sensitive to the small forces that were left on the initial structure, so it isn't given, and nor is what follows from it. Any error in HSE06's gap passes into these energies. The electron is taken from its band's edge, though by this method it first traps itself in this crystal, by 0.73 eV, which would lower the zero-phonon line by as much.", "F₂, N₂ and O₂ are taken as no richer than at 1000 K and 1 bar, and all else is at 0 K. With the Fermi level less than 1.32 eV below the conduction-band bottom its energy is below zero, so it would form until it had pushed the Fermi level back.", "Each charge's spin was chosen at a k-point that splits degenerate levels, and in PBEsol unless another came close there or a triplet was run as above, so a higher one may be the true one. Only the nearest neighbours are listed, so longer bonds may be left out. HSE06 often makes so wide a gap too narrow, by a few tenths of an eV or, in the widest, by over 2 eV, so levels may lie further from one edge or both than is given, and one just inside the true gap may be missed. The edges' error also passes into the formation energies of charged states, and of those with a shallow or localised carrier.", "With two or more holes, this defect may have a lower structure than the search found, since the atoms around it can then bond or move in more ways than were tried. So the values that this is likeliest to change aren't given, and the others are for the structures that were found."]}, "run_times": {"this_property": ["Our DFT code, r²SCAN single point (72 atoms, 16 k-points): 11 s on 16 vCPUs (AMD EPYC).", "Our DFT code, r²SCAN single point, 4 runs (144 atoms, 1 k-point): from 46 s to 4.1 min (spin-polarised) on 4 vCPUs (Intel Xeon), summing to 9.8 min.", "Our DFT code, HSE06 single point with band energies (72 atoms, 8 k-points, bands at 1 k-point): 3.1 min on 32 vCPUs (AMD EPYC).", "Our DFT code, r²SCAN single point with band energies (72 atoms, 32 k-points, bands at 4 k-points): 20 s on 16 vCPUs (AMD EPYC).", "Our DFT code, r²SCAN DFPT Γ-point phonons, permittivity and Born charges with their ground state (72 atoms, 16 k-points, further k-points of its own for the field's response): 5.1 min on 16 vCPUs (AMD EPYC).", "pydefect, finite-size charge corrections, 14 runs: 3 to 4 s each on 4 vCPUs (AMD EPYC), summing to 45 s.", "Our DFT code, r²SCAN relaxation of a supercell's atoms, to compare its spins, 2 runs (144 atoms, 1 k-point): 3.2 min (2 steps) and 25 min (spin-polarised, 9 steps) on 4 vCPUs (Intel Xeon).", "Its runs, timed or not, include those on the perfect crystal, and any on an element, but not those behind its hull of competing phases."]}}